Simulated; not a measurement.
{"formula": "Ca8CdTl2", "space_group": "C2/m", "property": "relaxed structure and formation energy", "method": {"name": "r²SCAN", "program": "our DFT code", "known_error": "On alloys and other crystals with few anions or none in our tests, it missed measured formation enthalpies by 0.05 eV per atom and volumes by 1.5% on average. Its competing phases and elements may have used any of our builds. Put on one zero, their energies agreed within 0.13 meV per atom in nine of ten, but about one magnetic run in fifty ended in another state."}, "notes": ["A learned potential took the relaxation's first steps, and DFT finished it. No distortion of lower symmetry was looked for, except any that an order of spins or orbitals brings, so the crystal may be unstable against one.", "The values with spin–orbit coupling rest on a further run, with no atom moved and the spins started along c. All the others leave it out. In our tests on six compounds, our DFT code and VASP differed by 0.01 eV per atom on average in the coupling's effect on the formation energy.", "The hull is built from a list of measured and predicted phases of these elements, in the same method. Most of those were relaxed by a learned potential and then loosely by DFT, which in a few left the potential's cell as it was.", "Without spin–orbit coupling, which lowers free atoms of Tl, Pb, Bi and Po, the cohesive energy is too high.", "The states at the Fermi level are averaged over about 0.1 eV.", "A label such as Ca1 counts that element's sites, in the structure's order.", "The formation energy is relative to fcc Ca, hcp Cd and hcp Tl.", "Our list of phases has no other structure of this formula, so none was compared."], "caution": "Some of these results are doubtful; see the notes after them.", "values": {"formation_energy_eV_per_atom": -0.333, "energy_above_hull_meV_per_atom": 0, "cohesive_energy_eV_per_atom": 2.32, "band_gap_eV": 0.0, "states_at_fermi_level_per_eV_per_atom": 0.34, "unenhanced_sommerfeld_coefficient_mJ_per_K2_per_mol_of_atoms": 0.8, "density_g_per_cm3": 3.79, "volume_Å3_per_atom": 33.51, "magnetic_order": "ferromagnetic", "kind_of_order_is_decided_in_this_method": true, "net_moment_μB_per_formula_unit": 0.19, "formation_energy_with_spin_orbit_eV_per_atom": -0.356, "band_gap_with_spin_orbit_eV": 0.0, "states_at_fermi_level_with_spin_orbit_per_eV_per_atom": 0.39, "dimensions_of_bonding": 3, "is_polar": false, "nearest_neighbours_Å": {"Ca–Tl": 3.17, "Ca–Cd": 3.3}, "neighbours": {"Ca1": "1 Cd at 3.30 Å, 2 Tl at 3.35 Å and 7 Ca at 3.60 to 4.07 Å", "Ca2": "3 Tl (1 at 3.18 and 2 at 3.41 Å), 1 Cd at 3.33 Å and 6 Ca at 3.60 to 3.71 Å", "Ca3": "3 Tl (1 at 3.17 and 2 at 3.54 Å) and 10 Ca at 3.66 to 4.15 Å", "Ca4": "1 Tl at 3.20 Å, 2 Cd at 3.30 Å and 10 Ca at 3.65 to 4.23 Å", "Cd": "8 Ca (6 at 3.30 and 2 at 3.33 Å) [cube]", "Tl": "9 Ca at 3.17 to 3.54 Å"}, "lowest_mixture_of_other_formulas": [{"formula": "Ca28Tl11", "space_group": "Imm2", "share_of_atoms": 0.645, "formation_energy_eV_per_atom": -0.404, "structure_is_by_analogy": true}, {"formula": "Ca2Cd", "space_group": "I4/mmm", "share_of_atoms": 0.273, "formation_energy_eV_per_atom": -0.26, "structure_is_by_analogy": true}, {"formula": "Ca", "share_of_atoms": 0.083}], "energy_above_that_mixture_meV_per_atom": -2}, "structure": {"cell": {"a": 19.056, "b": 5.413, "c": 7.618, "beta": 110.26}, "sites": [["Ca", "4i", 0.0985, 0, 0.452], ["Ca", "4i", 0.1677, 0, 0.9554], ["Ca", "4i", 0.3006, 0, 0.7005], ["Ca", "4i", 0.4722, 0, 0.2159], ["Cd", "2a", 0, 0, 0], ["Tl", "4i", 0.3196, 0, 0.3033]], "relaxed_in": "r²SCAN", "before_relaxation": {"source": "a calculated one from the Open Quantum Materials Database", "space_group": "C2/m", "cell": {"a": 19.027, "b": 5.441, "c": 7.674, "beta": 110.35}, "sites": [["Ca", "4i", 0.0982, 0, 0.4535], ["Ca", "4i", 0.1673, 0, 0.9539], ["Ca", "4i", 0.302, 0, 0.704], ["Ca", "4i", 0.4732, 0, 0.2181], ["Cd", "2a", 0, 0, 0], ["Tl", "4i", 0.3194, 0, 0.3043]]}}, "notes_on_the_results": {"notes": ["The relaxed crystal is itself among the listed phases, one from OQMD.", "DFT often gives a metal weak moments that the real one lacks, so this one's may not be real."]}, "run_times": {"relaxation_and_ground_state": ["The learned potential PET-MAD, first guess at the structure, which DFT may not use (11 atoms): 13 s on 4 vCPUs (AMD EPYC).", "Our DFT code, r²SCAN single point, 2 runs (11 atoms): 23 s (24 k-points, spin-polarised) and 24 s (96 k-points, light settings) on 4 vCPUs (Intel Xeon).", "Our DFT code, r²SCAN single point, 9 runs (11 atoms): from 6 s (243 k-points) to 58 s (243 k-points, spin-polarised) on 16 vCPUs, summing to 3.6 min.", "Our DFT code, r²SCAN relaxation (11 atoms, 135 k-points, spin-polarised, 4 steps): 58 s on 16 vCPUs (Intel Xeon).", "Our DFT code, r²SCAN single point with band energies (11 atoms, 243 k-points, bands at 164 k-points, spin-polarised): 78 s on 16 vCPUs (Intel Xeon).", "Our DFT code, r²SCAN single point with density of states (11 atoms, 48 k-points, 384-point k-mesh for the density of states, spin-polarised): 46 s on 16 vCPUs (Intel Xeon).", "Our DFT code, r²SCAN+SOC single point with density of states (11 atoms, 48 k-points, 384-point k-mesh for the density of states): 1.9 min on 16 vCPUs (Intel Xeon).", "Together these used 2.4 vCPU-hours."]}}